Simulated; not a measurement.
{"formula": "Pd8In2Ge", "space_group": "Immm", "property": "relaxed structure and formation energy", "method": {"name": "r²SCAN", "program": "dft", "known_error": "On alloys and other crystals with few anions or none in our tests, it missed measured formation enthalpies by 0.05 eV per atom and volumes by 1.5% on average. Its competing phases and elements may have used any of our builds. Put on one zero, their energies agreed within 0.13 meV per atom in nine of ten, but about one magnetic run in fifty ended in another state."}, "notes": ["A learned potential took the relaxation's first steps, and DFT finished it. No distortion of lower symmetry was looked for, except any that an order of spins or orbitals brings, so the crystal may be unstable against one.", "The hull is built from a list of measured and predicted phases of these elements, in the same method. Most of those were relaxed by a learned potential and then loosely by DFT, which in a few left the potential's cell as it was.", "In our tests the cohesive energies of 22 transition metals missed by 0.4 eV per atom on average, and a compound carries its elements' errors in proportion.", "The states at the Fermi level are averaged over about 0.1 eV.", "A label such as Pd1 counts that element's sites, in the structure's order.", "The formation energy is relative to fcc Pd (ferromagnetic in r²SCAN, unlike the real metal; the moments lower that metal by about 10 meV per Pd atom), tetragonal In and diamond Ge.", "Our list of phases has no other structure of this formula, so none was compared."], "values": {"formation_energy_eV_per_atom": -0.458, "energy_above_hull_meV_per_atom": 58, "cohesive_energy_eV_per_atom": 4.23, "band_gap_eV": 0.0, "states_at_fermi_level_per_eV_per_atom": 0.35, "unenhanced_sommerfeld_coefficient_mJ_per_K2_per_mol_of_atoms": 0.81, "density_g_per_cm3": 10.76, "volume_Å3_per_atom": 16.19, "magnetic_order": "none", "dimensions_of_bonding": 3, "is_polar": false, "nearest_neighbours_Å": {"Pd–Ge": 2.41, "Pd–In": 2.73, "Pd–Pd": 2.77}, "neighbours": {"Pd1": "2 Ge at 2.69 Å, 8 Pd at 2.84 to 2.95 Å and 2 In at 2.87 Å", "Pd2": "8 Pd (4 at 2.77, 2 at 2.81 and 2 at 2.84 Å) and 4 In (2 at 2.91 and 2 at 2.93 Å)", "Pd3": "1 Ge at 2.41 Å, 3 In (2 at 2.73 and 1 at 2.84 Å) and 7 Pd at 2.77 to 3.00 Å", "In": "12 Pd at 2.73 to 2.93 Å [anticuboctahedron]", "Ge": "8 Pd (4 at 2.41 and 4 at 2.69 Å) [cube]"}, "lowest_mixture_of_other_formulas": [{"formula": "Pd5InGe", "space_group": "P4/mmm", "share_of_atoms": 0.636, "formation_energy_eV_per_atom": -0.524, "structure_is_from": "Alexandria"}, {"formula": "Pd3In", "space_group": "I4/mmm", "share_of_atoms": 0.364, "formation_energy_eV_per_atom": -0.503, "structure_is_from": "the Materials Project"}], "energy_above_that_mixture_meV_per_atom": 58}, "structure": {"cell": {"a": 4.531, "b": 5.813, "c": 13.522}, "sites": [["Pd", "4g", 0, 0.2496, 0], ["Pd", "4i", 0, 0, 0.1806], ["Pd", "8l", 0, 0.2423, 0.3607], ["In", "4j", 0.5, 0, 0.3174], ["Ge", "2b", 0, 0.5, 0.5]], "relaxed_in": "r²SCAN", "before_relaxation": {"source": "a calculated one from the Alexandria database", "space_group": "Immm", "cell": {"a": 4.568, "b": 5.87, "c": 13.656}, "sites": [["Pd", "4g", 0, 0.2503, 0], ["Pd", "4i", 0, 0, 0.1802], ["Pd", "8l", 0, 0.2421, 0.3609], ["In", "4j", 0.5, 0, 0.3169], ["Ge", "2b", 0, 0.5, 0.5]]}}, "notes_on_the_results": {"notes": ["No lower state came from starting with parallel spins."]}, "run_times": {"relaxation_and_ground_state": ["The learned potential PET-MAD, first guess at the structure, which DFT may not use (11 atoms): 15 s on 4 vCPUs (AMD EPYC).", "r²SCAN single point, 5 runs (11 atoms): from 13 s (200 k-points, light settings) to 47 s (480 k-points) on 4 vCPUs (Intel Xeon), summing to 2.3 min.", "r²SCAN relaxation, 2 runs (11 atoms, 4 steps): 6 s (240 k-points) and 15 s (480 k-points) on 16 vCPUs.", "r²SCAN single point with band energies (11 atoms, 240 k-points, bands at 220 k-points): 32 s on 16 vCPUs (Intel Xeon).", "Together these used 24 vCPU-minutes."]}}